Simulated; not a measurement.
{"formula": "RbTlB2Cl8", "space_group": "P-3", "property": "relaxed structure and formation energy", "method": {"name": "r²SCAN+rVV10", "program": "our DFT code"}, "notes": ["A learned potential took the relaxation's first steps, and DFT finished it. No distortion of lower symmetry was looked for, except any that an order of spins or orbitals brings, so the crystal may be unstable against one.", "The values with spin–orbit coupling rest on a further run, with no atom moved. All the others leave it out. In our tests on six compounds, our DFT code and VASP differed by 0.01 eV per atom on average in the coupling's effect on the formation energy.", "The hull is built from a list of measured and predicted phases of these elements, in the same method. Most of those were relaxed by a learned potential and then loosely by DFT, which in a few left the potential's cell as it was.", "Without spin–orbit coupling, which lowers free atoms of Tl, Pb, Bi and Po, the cohesive energy is too high.", "A label such as Cl1 counts that element's sites, in the structure's order.", "The formation energy is relative to bcc Rb, hcp Tl, α-rhombohedral B and Cl₂ molecules.", "Our list of phases has no other structure of this formula, so none was compared.", "Without spin–orbit coupling, the gap in r²SCAN+rVV10 of a halide of Tl or Pb is typically about 10% too narrow.", "With spin–orbit coupling a gap in r²SCAN+rVV10 is usually too narrow, so it needn't be nearer the real one than the gap without."], "structure": {"cell": {"a": 6.048, "c": 10.085}, "sites": [["Rb", "1a", 0, 0, 0], ["Tl", "1b", 0, 0, 0.5], ["B", "2d", "1/3", "2/3", 0.2912], ["Cl", "2d", "1/3", "2/3", 0.4744], ["Cl", "6g", 0.0298, 0.3905, 0.2307]], "relaxed_in": "r²SCAN+rVV10", "before_relaxation": {"source": "a calculated one from the Alexandria database", "space_group": "P-3", "cell": {"a": 6.291, "c": 10.52}, "sites": [["Rb", "1a", 0, 0, 0], ["Tl", "1b", 0, 0, 0.5], ["B", "2d", "1/3", "2/3", 0.2833], ["Cl", "2d", "1/3", "2/3", 0.4602], ["Cl", "6g", 0.0439, 0.3959, 0.2257]]}}, "values": {"formation_energy_eV_per_atom": -1.396, "energy_above_hull_meV_per_atom": 24, "cohesive_energy_eV_per_atom": 3.59, "band_gap_eV": 5.47, "gap_is_direct": false, "least_direct_gap_eV": 5.57, "density_g_per_cm3": 3.09, "volume_Å3_per_atom": 26.62, "magnetic_order": "none", "formation_energy_with_spin_orbit_eV_per_atom": -1.38, "band_gap_with_spin_orbit_eV": 4.91, "least_direct_gap_with_spin_orbit_eV": 4.98, "dimensions_of_bonding": 3, "is_polar": false, "nearest_neighbours_Å": {"B–Cl": 1.85, "Rb–Cl": 3.26, "Tl–Cl": 3.5}, "neighbours": {"Rb": "6 Cl at 3.26 Å", "Tl": "12 Cl (6 at 3.50 and 6 at 3.54 Å) [TlCl₁₂ cuboctahedron]", "B": "4 Cl (1 at 1.85 and 3 at 1.86 Å)", "Cl1": "1 B at 1.85 Å and 3 Tl at 3.50 Å", "Cl2": "1 B at 1.86 Å, 1 Rb at 3.26 Å and 1 Tl at 3.54 Å"}, "lowest_mixture_of_other_formulas": [{"formula": "RbBCl4", "space_group": "Pnma", "share_of_atoms": 0.5, "formation_energy_eV_per_atom": -1.622, "structure_is_from": "OQMD"}, {"formula": "TlBCl4", "space_group": "P2/c", "share_of_atoms": 0.5, "formation_energy_eV_per_atom": -1.22, "structure_is_by_analogy": true}], "energy_above_that_mixture_meV_per_atom": 24}, "notes_on_the_results": {"notes": ["Through its 12 Cl, Tl shares edges with 6 Tl and 6 B. Through its 4 Cl, B shares edges with 3 Tl. That count leaves out Rb.", "No moments survive from a start with parallel spins.", "The band gap is indirect, from a point near k = (0.06, 0.28, 0.19) to A. The least direct gap lies at A. Here k is in the reciprocal axes of the conventional cell."], "on_the_method": {"known_error": "On compounds with a large volume per atom in our tests, it missed measured formation enthalpies by 0.06 eV per atom and volumes by 1.7% on average. Its competing phases and elements may have used any of our builds. Put on one zero, their energies agreed within 0.13 meV per atom in nine of ten, but about one magnetic run in fifty ended in another state."}}, "run_times": {"relaxation_and_ground_state": ["The learned potential PET-MAD, first guess at the structure, which DFT may not use (12 atoms): 11 s on 4 vCPUs (Intel Xeon).", "Our DFT code, r²SCAN+rVV10 single point, 2 runs (12 atoms): 7 s (32 k-points) and 12 s (36 k-points, spin-polarised) on 4 vCPUs (Intel Xeon).", "Our DFT code, r²SCAN+rVV10 relaxation, 2 runs (12 atoms): 5 s (150 k-points, 2 steps) and 8 s (36 k-points, 7 steps) on 16 vCPUs (Intel Xeon).", "Our DFT code, r²SCAN+rVV10 single point with band energies (12 atoms, 36 k-points, bands at 51 k-points): 7 s on 16 vCPUs (Intel Xeon).", "Our DFT code, r²SCAN+rVV10 single point with band energies, 2 runs (12 atoms, 36 k-points): 11 s (bands at 25 k-points) and 15 s (bands at 21 k-points) on 4 vCPUs (Intel Xeon).", "Our DFT code, r²SCAN+rVV10+SOC single point with band energies, 2 runs (12 atoms, 32 k-points): 7 s (with a search for the band edges over many further k-points) and 10 s (bands at 10 k-points) on 16 vCPUs (Intel Xeon).", "Together these used 14 vCPU-minutes."]}}